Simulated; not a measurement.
{"material": "amorphous TiO₂", "defect": "Au in place of Ti", "method": "These results are calculated by density functional theory, in the hybrid HSE06 unless a key names another functional. The film is modelled by 6 periodic cells, with no surface, which were chosen from 8 for a low energy and a wide gap. First the learned potential PET-MAD-S 1.6 quenched them from the melt at about 50 K/ps, with springs to keep hot anions from pairing. r²SCAN then aged each by keeping whichever of over 100 local disturbances lowered it, and r²SCAN+rVV10 relaxed it to zero stress. Plain r²SCAN then relaxed its atoms once more. Each site is a random Ti atom of a cell. The film only relaxes about the defect, and isn't melted or annealed with it, so an impurity that was there during growth may be bonded otherwise. Our plane-wave PAW DFT code relaxed each charge at fixed volume and spin, first in r²SCAN (500 eV) from distorted starts and from the neighbouring charges' structures, and then in HSE06 (450 eV) from the best of those, at Γ. Spin–orbit coupling and zero-point motion are left out. Charged cells have Kumagai and Oba's correction, and vertical levels that of Gake et al., both in our own code, with the film's dielectric constants from perturbation theory in r²SCAN, at Γ in one to three of its cells.", "known_error": "In our tests, mostly on vacancies, H and main-group guests in oxides and nitrides, a site's thermodynamic level in HSE06 moved by 0.05 eV in VASP at the same structures (root mean square), by 0.2 in a cell four times as large, and by 0.2 with 60% more starts, which moved a mean of six sites by 0.1. Most hardly moved, and a few by 1 eV or more. Those starts moved HSE06's vertical levels by 0.4 eV, and formation energies in both HSE06 and r²SCAN by 0.2, apart from two sites in Si₃N₄. Where we compared them, HSE06's gaps of such cells lay from about 1.5 eV under measured ones (SiO₂ and AlN) to about 1 over (Nb₂O₅), so whether a level near an edge is in a real film's gap isn't settled.", "check_against_measurements": "In HSE06, eleven vertical levels in amorphous oxides were 0.9 eV from measured absorption, photoemission and detrapping energies (root mean square), which misses our bar of 0.6, though an absorption also has the attraction that these leave out. The error in a change was 1.2 eV, against 2.1 for predicting none. HSE06's thermodynamic levels in two silicate glasses failed against redox potentials in melts: under 80% of pairs were in order, and changes were worse than predicting none. A melt compensates each charge and these cells don't, and the errors follow the defect's charge, by about 1 eV for each unit.", "definitions": "A level is the Fermi level at which two relaxed charges are equal in energy, whatever barrier lies between them. A vertical level keeps the atoms of its first charge, and has no attraction between electron and hole. Each method's edges are its own highest filled and lowest empty levels of the same cell with nothing added. They can be tail states, and they and the film's own traps can lie on the miscoordinated atoms that a fast quench leaves. U is the level at which a charge gains an electron less that at which it loses one. It is given only at sites where every carrier is on or beside the defect, and the spin on the Au changes in both steps with no bond between anions made or broken, so its mean needn't be the difference of the mean levels. A carrier counts as spread if under about half of it lies in a sphere of 15 atoms' volume. So small a cell can't hold a shallow, hydrogen-like state. A state with no unpaired electron is spin-restricted. Each method has its own state of each charge, which is the lowest that it found, except that one with a spread carrier has to be 0.7 eV lower to count, and one with a carrier trapped elsewhere 0.5 eV. Charges that weren't tried can be lower, as the film itself can trap further carriers. A bond is any contact within 0.45 Å of the covalent radii's sum that no third atom bridges at over 80°. Formation energies have the Fermi level at the method's own valence edge, and exchange atoms with fcc Au and ω-Ti. They leave out what the glass itself gained, where undoing the defect shows a gain. If the Au held all the change, its formal valence would be the charge plus 4. An atom's spin or share is that in its Voronoi cell.", "charges_tried": ["0", "−1", "−2", "−3"], "site": "6 of 6", "place_angstrom": [5.02, 10.27, 5.98], "bonds_of_the_Ti_that_was_there_in_r2scan": "O at 1.77, O at 1.90, O at 1.93, O at 2.00, O at 2.01, O at 2.20 Å", "the_host_cells_atoms_by_number_of_bonds_in_r2scan": {"O": {"2": 15, "3": 45, "4": 12}, "Ti": {"5": 8, "6": 23, "7": 5}}, "structure_before_relaxing_made_from_the_r2scan_host": {"lattice_angstrom": [[10.582, -0.169, -0.152], [-0.168, 10.951, 0.12], [-0.153, 0.122, 10.548]], "positions_angstrom": {"O1": [-0.01, 3.15, 8.22], "O2": [9.37, 5.27, 8.88], "O3": [4.66, -0.02, 1.69], "O4": [3.52, 3.83, 6.7], "O5": [1.16, 2.45, 2.52], "O6": [7.96, 3.39, 7.78], "O7": [9.93, 7.89, 6.51], "O8": [0.43, 7.26, 8.75], "O9": [1.83, 9.92, 9.15], "O10": [1.32, 9.81, 6.56], "O11": [4.61, 10.17, 10.16], "O12": [5.74, 5.97, 4.16], "O13": [5.62, 3.78, 8.56], "O14": [8.03, 3.57, 0.27], "O15": [0.67, 0.61, 4.63], "O16": [9.16, 1.46, 3.09], "O17": [7.42, 1.65, 5.21], "O18": [1.47, 5.74, 0.22], "O19": [4.72, 2.76, 0.78], "O20": [10.18, -0.33, 0.87], "O21": [1.76, 2.77, 5.14], "O22": [5.36, 8.09, 8.54], "O23": [0.26, 4.29, 3.61], "O24": [9.64, 9.71, 8.53], "O25": [5.68, 10.99, 4.35], "O26": [4.63, 3.5, 3.89], "O27": [6.1, 4.71, 1.46], "O28": [6.47, 1.17, 0.17], "O29": [2.71, 4.11, 1.88], "O30": [10.23, 8.82, 3.35], "O31": [8.55, 1.42, 9.38], "O32": [7.33, 10.29, 2.22], "O33": [3.77, 10.02, 7.43], "O34": [6.11, 7.77, 0.71], "O35": [7.59, 6.44, 2.45], "O36": [2.42, 8.8, 2.45], "O37": [0.41, 1.0, 9.59], "O38": [1.6, 11.02, 2.26], "O39": [7.51, 7.66, 5.13], "O40": [1.88, 4.78, 8.23], "O41": [8.64, 7.13, 0.03], "O42": [3.81, 5.35, 9.89], "O43": [2.73, 7.62, 7.74], "O44": [9.64, 6.5, 4.27], "O45": [8.19, 5.31, 6.35], "O46": [0.36, 5.3, 6.32], "O47": [4.0, 1.53, 8.75], "O48": [7.36, 9.68, 10.12], "O49": [9.75, 5.23, 1.09], "O50": [1.84, 1.57, 7.21], "O51": [6.51, 9.68, 6.74], "O52": [2.88, 5.04, 4.55], "O53": [3.11, 10.13, 4.9], "O54": [6.7, 5.86, 9.69], "O55": [5.56, 5.92, 6.8], "O56": [6.58, 1.99, 2.82], "O57": [8.51, 10.13, 4.84], "O58": [3.34, 1.38, 3.77], "O59": [4.65, 8.32, 5.73], "O60": [1.79, 7.45, 5.09], "O61": [7.66, 7.31, 7.89], "O62": [5.93, 3.48, 5.94], "O63": [0.57, 8.12, 0.8], "O64": [5.29, 8.68, 2.81], "O65": [2.96, 7.82, 10.3], "O66": [0.15, 3.09, 0.41], "O67": [2.66, 1.29, 0.13], "O68": [7.97, 4.11, 4.16], "O69": [9.87, 2.75, 5.64], "O70": [4.68, 1.25, 6.09], "O71": [1.31, 6.26, 2.64], "O72": [4.0, 6.35, 1.9], "Ti73": [6.78, 5.05, 8.0], "Ti74": [7.83, 5.43, 0.76], "Ti75": [2.17, 0.76, 5.47], "Ti76": [6.95, 7.91, 9.56], "Ti77": [10.16, 6.58, 10.28], "Ti78": [2.37, 7.3, 1.41], "Ti79": [5.65, 1.98, 4.56], "Ti80": [6.58, 2.72, 1.18], "Ti81": [0.74, 4.36, 1.75], "Ti82": [4.63, 4.91, 5.28], "Ti83": [11.09, 9.3, 1.92], "Ti84": [7.84, 5.87, 4.22], "Ti85": [0.95, 1.36, 0.87], "Ti86": [4.27, 4.63, 0.94], "Ti87": [-0.04, 2.32, 4.13], "Ti88": [3.79, 9.01, 8.99], "Ti89": [0.86, 6.01, 4.39], "Ti90": [7.78, 0.33, 3.63], "Ti91": [4.69, 2.73, 7.41], "Ti92": [8.13, 3.26, 5.85], "Ti93": [9.2, 3.14, 9.23], "Ti94": [3.24, 10.59, 3.04], "Ti95": [9.7, 6.07, 7.18], "Ti96": [6.29, 7.83, 6.63], "Ti97": [2.78, 3.29, 3.62], "Ti98": [9.21, 8.47, 4.88], "Ti99": [4.68, 1.02, -0.04], "Ti100": [2.35, 6.23, 9.11], "Ti101": [1.21, 3.59, 6.98], "Ti102": [0.48, 9.05, 8.02], "Ti103": [9.09, -0.21, 9.76], "Ti104": [2.06, 0.79, 8.9], "Ti105": [2.75, 8.54, 6.1], "Ti106": [5.65, 6.99, 2.47], "Ti107": [5.99, 9.63, 1.24], "Au108": [5.02, 10.27, 5.98]}}, "gap_in_hse06_ev": 4.19, "gap_in_r2scan_ev": 2.93, "levels": [{"charges": "0/−1", "above_valence_edge_in_hse06_ev": 1.35, "below_conduction_edge_in_hse06_ev": 2.84, "above_valence_edge_in_r2scan_ev": 0.68, "notes_on_hse06": ["Here the spin changes on the atoms beside the Au, and hardly on the Au itself."]}, {"charges": "−1/−2", "above_valence_edge_in_hse06_ev": 2.69, "below_conduction_edge_in_hse06_ev": 1.5, "above_valence_edge_in_r2scan_ev": 1.96}, {"charges": "−2/−3", "above_valence_edge_in_hse06_ev": 2.34, "below_conduction_edge_in_hse06_ev": 1.85, "above_valence_edge_in_r2scan_ev": 1.62}, {"charges": "−1/−3", "above_valence_edge_in_hse06_ev": 2.51, "below_conduction_edge_in_hse06_ev": 1.67, "above_valence_edge_in_r2scan_ev": 1.79}], "vertical_levels": [{"from_charge": "0", "to_charge": "−1", "above_valence_edge_in_hse06_ev": 2.69, "below_conduction_edge_in_hse06_ev": 1.5}, {"from_charge": "−1", "to_charge": "0", "above_valence_edge_in_hse06_ev": 0.23, "below_conduction_edge_in_hse06_ev": 3.96}, {"from_charge": "−1", "to_charge": "−2", "above_valence_edge_in_hse06_ev": 3.94, "below_conduction_edge_in_hse06_ev": 0.25}, {"from_charge": "−2", "to_charge": "−1", "above_valence_edge_in_hse06_ev": 1.43, "below_conduction_edge_in_hse06_ev": 2.76}, {"from_charge": "−2", "to_charge": "−3", "above_valence_edge_in_hse06_ev": 3.82, "below_conduction_edge_in_hse06_ev": 0.37}, {"from_charge": "−3", "to_charge": "−2", "above_valence_edge_in_hse06_ev": 0.84, "below_conduction_edge_in_hse06_ev": 3.34}], "u_by_charge_in_hse06_ev": {"−2": -0.35}, "states_in_hse06": [{"charge": "0", "unpaired_electrons": 1, "carriers": "on or beside the defect", "lowest_of_the_charges_tried_at_fermi_levels": "below 1.35 eV", "formation_energy_in_r2scan_ev": 11.02, "bonds_of_the_added_Au": "O at 1.91, O at 1.96, O at 1.97, O at 2.10 Å", "atoms_with_most_spin": [{"atom": "O51", "spin": 0.81, "from_the_added_atom_angstrom": 1.9, "bonds": "Au at 1.91, Ti at 2.11 Å"}], "other_minima": [{"uncorrected_energy_over_this_in_hse06_ev": 0.48, "unpaired_electrons": 1}], "unpaired_electrons_tried_in_either_method": [1, 3], "starts": {"HSE06": 3, "r²SCAN": 17}, "largest_force_ev_per_angstrom": 0.023, "relaxed_positions_of_atoms_that_moved_over_0.15_angstrom": {"O2": [9.2, 5.17, 8.79], "O3": [4.62, -0.16, 1.46], "O5": [0.99, 2.42, 2.52], "O6": [7.89, 3.26, 7.74], "O9": [2.02, 10.0, 9.11], "O10": [1.36, 9.94, 6.63], "O11": [4.77, 10.19, 9.98], "O16": [8.98, 1.35, 3.24], "O17": [6.96, 1.27, 5.41], "O24": [9.85, 9.63, 8.64], "O25": [5.25, 11.09, 3.95], "O26": [4.43, 3.61, 3.77], "O33": [3.98, 9.96, 7.31], "O43": [2.58, 7.8, 7.79], "O45": [8.2, 5.16, 6.32], "O51": [6.77, 9.56, 6.96], "O53": [2.91, 10.12, 4.81], "O55": [5.67, 5.79, 6.76], "O56": [6.53, 2.13, 2.88], "O57": [8.21, 9.96, 4.75], "O59": [4.56, 7.93, 5.7], "O61": [7.67, 7.13, 7.85], "O62": [5.77, 3.42, 5.77], "O69": [9.58, 2.58, 5.59], "O70": [4.34, 1.37, 6.04], "Ti73": [6.95, 5.02, 8.04], "Ti77": [10.21, 6.72, 10.36], "Ti79": [5.26, 1.96, 4.33], "Ti83": [11.19, 9.36, 2.05], "Ti90": [7.54, 0.26, 3.61], "Ti92": [7.93, 3.14, 5.86], "Ti94": [3.46, 10.68, 3.13], "Ti96": [6.13, 7.58, 6.56], "Ti97": [2.55, 3.39, 3.64], "Ti102": [0.62, 8.99, 7.98], "Ti105": [2.9, 8.62, 6.01], "Au108": [5.51, 10.94, 6.58]}}, {"charge": "−1", "unpaired_electrons": 0, "carriers": "on or beside the defect", "lowest_of_the_charges_tried_at_fermi_levels": "above 1.35 eV and below 2.51 eV", "formation_energy_in_r2scan_ev": 11.69, "correction_included_in_hse06_ev": -0.09, "bonds_of_the_added_Au": "O at 1.93, O at 1.96, O at 1.98, O at 2.12 Å", "unpaired_electrons_tried_in_either_method": [0, 2], "starts": {"HSE06": 1, "r²SCAN": 15}, "largest_force_ev_per_angstrom": 0.015, "relaxed_positions_of_atoms_that_moved_over_0.15_angstrom": {"O3": [4.62, -0.16, 1.46], "O5": [1.01, 2.43, 2.53], "O9": [2.02, 10.01, 9.12], "O10": [1.36, 9.98, 6.63], "O11": [4.78, 10.19, 9.99], "O16": [8.99, 1.4, 3.23], "O17": [6.98, 1.29, 5.4], "O24": [9.86, 9.64, 8.64], "O25": [5.26, 11.11, 3.94], "O26": [4.44, 3.62, 3.82], "O32": [7.24, 10.38, 2.11], "O33": [4.0, 9.94, 7.31], "O43": [2.59, 7.81, 7.79], "O51": [6.72, 9.49, 6.86], "O53": [2.92, 10.13, 4.82], "O56": [6.53, 2.16, 2.87], "O57": [8.29, 9.98, 4.65], "O59": [4.56, 7.89, 5.7], "O61": [7.66, 7.16, 7.85], "O62": [5.79, 3.42, 5.81], "O69": [9.59, 2.58, 5.61], "O70": [4.32, 1.39, 6.03], "Ti79": [5.27, 1.98, 4.34], "Ti83": [11.2, 9.35, 2.02], "Ti89": [0.98, 6.08, 4.43], "Ti90": [7.57, 0.28, 3.61], "Ti92": [7.95, 3.15, 5.87], "Ti94": [3.47, 10.72, 3.15], "Ti97": [2.58, 3.42, 3.67], "Ti102": [0.64, 9.02, 7.98], "Ti105": [2.97, 8.61, 6.02], "Au108": [5.5, 10.96, 6.57]}}, {"charge": "−2", "unpaired_electrons": 1, "carriers": "on or beside the defect", "formation_energy_in_r2scan_ev": 13.66, "correction_included_in_hse06_ev": -0.11, "bonds_of_the_added_Au": "O at 1.97, O at 2.06, O at 2.13 Å", "atoms_with_most_spin": [{"atom": "Au108", "spin": 0.52}, {"atom": "O33", "spin": 0.17, "from_the_added_atom_angstrom": 2.1, "bonds": "Ti at 1.85, Ti at 2.02, Au at 2.13 Å"}], "unpaired_electrons_tried_in_either_method": [1], "starts": {"HSE06": 1, "r²SCAN": 14}, "largest_force_ev_per_angstrom": 0.028, "relaxed_positions_of_atoms_that_moved_over_0.15_angstrom": {"O3": [4.66, -0.12, 1.52], "O10": [1.3, 9.98, 6.65], "O11": [4.72, 10.17, 10.03], "O17": [7.17, 1.52, 5.22], "O24": [9.8, 9.65, 8.63], "O25": [5.36, 11.13, 4.03], "O26": [4.49, 3.62, 3.86], "O30": [10.34, 8.88, 3.46], "O32": [7.26, 10.4, 2.12], "O43": [2.57, 7.74, 7.8], "O51": [6.82, 9.45, 6.99], "O53": [2.93, 10.14, 4.84], "O56": [6.54, 2.16, 2.79], "O57": [8.32, 10.03, 4.68], "O58": [3.38, 1.52, 3.69], "O59": [4.58, 7.95, 5.73], "O61": [7.66, 7.13, 7.87], "O69": [9.71, 2.67, 5.61], "O70": [4.35, 1.42, 6.03], "Ti79": [5.38, 1.99, 4.42], "Ti83": [11.23, 9.34, 2.04], "Ti89": [0.99, 6.1, 4.45], "Ti90": [7.63, 0.34, 3.6], "Ti94": [3.52, 10.76, 3.19], "Ti97": [2.63, 3.43, 3.67], "Ti105": [2.98, 8.63, 6.06], "Au108": [5.55, 10.92, 6.68]}}, {"charge": "−3", "unpaired_electrons": 0, "carriers": "on or beside the defect", "lowest_of_the_charges_tried_at_fermi_levels": "above 2.51 eV", "formation_energy_in_r2scan_ev": 15.28, "correction_included_in_hse06_ev": -0.12, "bonds_of_the_added_Au": "O at 1.99, O at 2.05 Å", "other_minima": [{"uncorrected_energy_over_this_in_hse06_ev": 0.26, "unpaired_electrons": 0}], "unpaired_electrons_tried_in_either_method": [0, 2], "starts": {"HSE06": 2, "r²SCAN": 15}, "largest_force_ev_per_angstrom": 0.039, "relaxed_positions_of_atoms_that_moved_over_0.15_angstrom": {"O3": [4.68, -0.14, 1.49], "O4": [3.42, 3.97, 6.75], "O10": [1.34, 9.98, 6.64], "O11": [4.77, 10.14, 10.01], "O16": [9.07, 1.41, 3.2], "O17": [7.18, 1.51, 5.29], "O22": [5.24, 7.75, 8.6], "O24": [9.82, 9.66, 8.65], "O25": [5.38, 11.08, 4.05], "O30": [10.38, 8.88, 3.48], "O32": [7.28, 10.41, 2.09], "O33": [3.88, 9.81, 7.36], "O43": [2.54, 7.73, 7.8], "O45": [8.24, 5.17, 6.3], "O51": [6.93, 9.12, 7.58], "O53": [2.94, 10.13, 4.82], "O55": [5.66, 5.81, 6.75], "O57": [8.3, 9.97, 4.63], "O58": [3.39, 1.48, 3.6], "O59": [4.62, 7.96, 5.7], "O61": [7.72, 6.92, 7.85], "O62": [5.79, 3.43, 5.89], "O64": [5.42, 8.63, 2.71], "O69": [9.7, 2.66, 5.6], "O70": [4.18, 1.45, 5.96], "Ti76": [6.96, 7.96, 9.34], "Ti77": [10.17, 6.7, 10.37], "Ti79": [5.29, 1.87, 4.55], "Ti83": [11.24, 9.35, 2.05], "Ti89": [1.0, 6.12, 4.49], "Ti90": [7.58, 0.32, 3.53], "Ti91": [4.54, 2.78, 7.35], "Ti94": [3.51, 10.71, 3.14], "Ti95": [9.53, 6.1, 7.28], "Ti97": [2.65, 3.38, 3.65], "Ti101": [1.24, 3.76, 6.99], "Ti105": [3.03, 8.7, 6.09], "Ti107": [6.04, 9.58, 1.07], "Au108": [6.88, 10.92, 6.75]}}]}